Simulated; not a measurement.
{"formula": "CaCoRuC2", "space_group": "I-4m2", "property": "electric field gradients and quadrupole couplings", "method": {"name": "r²SCAN", "program": "dft", "known_error": "In our tests on 74 crystals, 83 quadrupole couplings of various elements lay typically 10% from the measured ones, and within 25% four times in five, though small ones can be far off."}, "notes": ["The gradients are for atoms at rest. Vzz is the tensor's principal value of largest size. A coupling is the size of eQVzz/h, for the isotope's tabulated quadrupole moment Q (Stone, IAEA, INDC(NDS)-0833, 2021).", "The remaining notes are on the crystal's structure and ground state.", "r²SCAN puts the magnetic metals Cr, Fe and Co too low in energy beside many of their compounds, so one that has been made can seem unstable, most of all where that element is among its competing phases."], "caution": "Some of these results are doubtful; see the notes after them.", "structure": {"cell": {"a": 3.55, "c": 10.176}, "sites": [["Ca", "2a", 0, 0, 0], ["Co", "2c", 0, 0.5, 0.25], ["Ru", "2d", 0, 0.5, 0.75], ["C", "4e", 0, 0, 0.3389]], "relaxed_in": "r²SCAN", "starting_structure": "a guess, made by putting other elements into a structure that a learned potential had relaxed, and scaling its cell"}, "values": {"sites": {"Ca": {"Vzz_1e21_V_per_m2": -2.49, "asymmetry": 0.0, "isotope": "43Ca", "quadrupole_coupling_size_MHz": 2.46, "highest_NQR_line_MHz": 0.527}, "Co": {"Vzz_1e21_V_per_m2": 0.91, "asymmetry": 0.0, "Vzz_axis": "along c", "isotope": "59Co", "quadrupole_coupling_size_MHz": 9.29, "highest_NQR_line_MHz": 1.99}, "Ru": {"Vzz_1e21_V_per_m2": 10.4, "asymmetry": 0.0, "isotope": "101Ru", "quadrupole_coupling_size_MHz": 115, "highest_NQR_line_MHz": 34.6}, "C": {"Vzz_1e21_V_per_m2": 0.54, "asymmetry": 1.0}}}, "ground_state": {"method": "r²SCAN", "program": "dft", "energy_above_hull_meV_per_atom": 173, "magnetic_order": "none"}, "notes_on_the_results": {"notes": ["By Löwdin's projections, Co's d orbitals hold 7.86 electrons, and dxy + dx²−y² − (dxz + dyz)/2 − dz² is −0.29, with z along the axis of Vzz. These counts move charge from anions to cations, so they compare only between sites with like neighbours, and to about 0.03 electron. A positive imbalance makes Vzz more positive, but uneven p orbitals, which aren't counted, often outweigh it.", "At Ca, Ru and C, a coarser mesh of k-points may change the gradient by up to a quarter, or by 0.04 × 10²¹ V/m² where it is small.", "Where the asymmetry is near 1, Vzz's sign and axis say little."]}, "run_times": {"this_property": ["r²SCAN single point with electric field gradients, 2 runs (5 atoms): 24 s (3,087 k-points) and 42 s (6,561 k-points) on 4 vCPUs (AMD EPYC).", "r²SCAN single point (5 atoms, 1,600 k-points): 20 s on 4 vCPUs (AMD EPYC).", "Together these used 5.7 vCPU-minutes."]}}